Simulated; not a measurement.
{"formula": "Pt3In7", "space_group": "Im-3m", "property": "surface energy and work function", "of": {"face": "(1 0 0)", "terminations": ["2 In (out of PtIn4), with 2 In at 0.83 Å beneath it as cut", "PtIn2 (out of PtIn4), with Pt4In4 at 1.52 Å beneath it as cut"]}, "method": {"name": "r²SCAN on a slab", "program": "dft", "known_error": "In our r²SCAN tests, work functions were 0.2 eV too low on average and up to 0.7 (37 faces of 16 crystals), and five elements' mean surface energies within 21% of measurement; compounds' are untested."}, "notes": ["The surface stress is rough: in our test on one face of a metal, it went from 0.8 to 1.9 N/m with the mesh and the thickness.", "The cut shares one plane's atoms unevenly between the two sides, and a face that ends in a whole plane can have very different values.", "The slab's two sides differ, so its energy and stress are their means, and any pair of numbers is in the order of the terminations.", "The slab is bare and stoichiometric. A learned potential (PET-OMat) chose its cut and starting positions, from which r²SCAN relaxed it, with its middle held. A reconstruction may have been missed, and no other thickness was tried.", "The values leave out spin–orbit coupling."], "structure": {"cell": {"a": 9.506}, "sites": [["Pt", "12e", 0.3455, 0, 0], ["In", "12d", 0.25, 0, 0.5], ["In", "16f", 0.1626, 0.1626, 0.1626]], "relaxed_in": "r²SCAN", "starting_structure": "a measured one from the Crystallography Open Database", "slab": {"atoms": 60, "thickness_A": 14.3, "surface_cell": {"a": 9.51, "b": 9.51, "gamma": 90.0}}}, "values": {"mean_surface_energy_J_per_m2": 1.12, "work_function_eV": [4.23, 4.09], "mean_tensile_surface_stress_averaged_over_directions_N_per_m": 0.8, "outer_atoms_move_out_from_slab_middle_A": [{"In": -0.43}, {"Pt": -0.5, "In": -0.25}]}, "ground_state": {"method": "r²SCAN", "program": "dft", "energy_above_hull_meV_per_atom": 11, "magnetic_order": "none"}, "notes_on_the_results": {"notes": ["Relaxing forms new In–In bonds of 3.07 Å in place of severed ones.", "The cut breaks 15.5 Pt–In (2.79 Å) and 13.3 In–In (2.88 to 3.36 Å) bonds per nm², for the two new faces together.", "Another cut of this face gives 1.15 J/m², as the mean of its two sides.", "Another cut of this face gives 1.17 J/m²."]}, "run_times": {"this_property": ["The learned potential PET-OMat, first guess at the structure, which DFT may not use (20 atoms): 15 s on 4 vCPUs (AMD EPYC).", "The learned potential PET-OMat, screening and relaxations of candidate slabs, 3 runs (at most 112 atoms): from 67 s (1 face) to 5.1 min (7 faces) on 16 vCPUs, summing to 8.1 min.", "r²SCAN relaxation in a fixed cell (80 atoms, 9 k-points, cell with vacuum, 5 steps): 32 s on one H100 GPU.", "r²SCAN relaxation in a fixed cell, 5 runs (cell with vacuum): from 2.9 min (40 atoms, 25 k-points, 3 steps) to 26 min (60 atoms, 16 k-points, 8 steps) on 16 vCPUs (AMD EPYC), summing to 64 min.", "r²SCAN single point, 3 runs: from 11 s (40 atoms, 49 k-points, cell with vacuum) to 20 s (20 atoms, 600 k-points) on one H100 GPU, summing to 42 s.", "r²SCAN single point, 6 runs: from 55 s (20 atoms, 490 k-points) to 5.4 min (60 atoms, 36 k-points, cell with vacuum) on 16 vCPUs, summing to 20 min.", "Together these used 25 vCPU-hours and 73 s of an H100.", "These runs were for 6 cuts of its faces together."]}}